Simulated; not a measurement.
{"formula": "NaMgHgSb", "space_group": "F-43m", "property": "relaxed structure and formation energy", "method": {"name": "r²SCAN", "program": "dft", "known_error": "On compounds other than oxides and halides in our tests, it missed measured formation enthalpies by 0.06 eV per atom and volumes by 1.6% on average. Its competing phases and elements may have used any of our builds. Put on one zero, their energies agreed within 0.13 meV per atom in nine of ten, but about one magnetic run in fifty ended in another state."}, "notes": ["A learned potential took the relaxation's first steps, and DFT finished it. No distortion of lower symmetry was looked for, except any that an order of spins or orbitals brings, so the crystal may be unstable against one.", "The values with spin–orbit coupling rest on a further run, with no atom moved. All the others leave it out.", "The hull is built from a list of measured and predicted phases of these elements, in the same method. Most of those were relaxed by a learned potential and then loosely by DFT, which in a few left the potential's cell as it was.", "Our list of phases has no other structure of this formula, so none was compared.", "With spin–orbit coupling a gap in r²SCAN is usually too narrow, so it needn't be nearer the real one than the gap without."], "caution": "Some of these results are doubtful; see the notes after them.", "values": {"formation_energy_eV_per_atom": -0.369, "energy_above_hull_meV_per_atom": 127, "cohesive_energy_eV_per_atom": 1.82, "band_gap_eV": 0.53, "gap_is_direct": false, "least_direct_gap_eV": 0.76, "density_g_per_cm3": 6.4, "volume_Å3_per_atom": 23.99, "magnetic_order": "none", "formation_energy_with_spin_orbit_eV_per_atom": -0.374, "band_gap_with_spin_orbit_eV": 0.25, "least_direct_gap_with_spin_orbit_eV": 0.49, "dimensions_of_bonding": 3, "is_polar": false, "nearest_neighbours_Å": {"Mg–Hg": 3.15, "Mg–Sb": 3.15, "Na–Hg": 3.15}, "neighbours": {"Na": "4 Hg at 3.15 Å, 4 Sb at 3.15 Å and 6 Mg at 3.63 Å", "Mg": "4 Hg at 3.15 Å, 4 Sb at 3.15 Å and 6 Na at 3.63 Å", "Hg": "4 Mg at 3.15 Å and 4 Na at 3.15 Å", "Sb": "4 Mg at 3.15 Å and 4 Na at 3.15 Å"}, "shortest_distances_of_other_pairs_Å": {"Hg–Sb": 3.63}, "lowest_mixture_of_other_formulas": [{"formula": "NaMgSb", "space_group": "P4/nmm", "share_of_atoms": 0.75, "formation_energy_eV_per_atom": -0.661, "structure_is_from": "the Materials Project"}, {"formula": "Hg", "share_of_atoms": 0.25}], "energy_above_that_mixture_meV_per_atom": 127}, "structure": {"cell": {"a": 7.268}, "sites": [["Na", "4a", 0, 0, 0], ["Mg", "4b", 0.5, 0.5, 0.5], ["Hg", "4c", 0.25, 0.25, 0.25], ["Sb", "4d", 0.75, 0.75, 0.75]], "relaxed_in": "r²SCAN", "before_relaxation": {"source": "a calculated one from the Alexandria database", "space_group": "F-43m", "cell": {"a": 7.323}, "sites": [["Na", "4a", 0, 0, 0], ["Mg", "4b", 0.5, 0.5, 0.5], ["Hg", "4c", 0.25, 0.25, 0.25], ["Sb", "4d", 0.75, 0.75, 0.75]]}}, "notes_on_the_results": {"notes": ["With a gap as narrow as this crystal's, r²SCAN can put the wrong valley lowest, as it does in Ge.", "The formation energy is relative to bcc Na, hcp Mg, solid Hg and rhombohedral Sb.", "No moments survive from a start with parallel spins.", "The band gap is indirect, from a point near k = (0.37, 0.37, 0) to a point near k = (0.57, 0.5, 0.42). The least direct gap lies at a point near k = (0.43, 0.43, 0.22). Here k is in the reciprocal axes of the conventional cell.", "Without spin–orbit coupling, a narrow gap in r²SCAN of a compound of Sb, Te, Hg or Tl can be too wide as well as too narrow."]}, "run_times": {"relaxation_and_ground_state": ["The learned potential PET-MAD, first guess at the structure, which DFT may not use (4 atoms): 15 s on 4 vCPUs (AMD EPYC).", "r²SCAN single point, 4 runs (4 atoms): from 4 s (5×5×5 k-mesh) to 9 s (432 k-points) on 4 vCPUs (Intel Xeon), summing to 27 s.", "r²SCAN relaxation (4 atoms, 6×6×6 k-mesh, 3 steps): 8 s on 4 vCPUs (Intel Xeon).", "r²SCAN single point with band energies, 4 runs (4 atoms, 6×6×6 k-mesh): from 8 s (bands at 34 k-points) to 11 s (bands at 70 k-points) on 4 vCPUs (Intel Xeon), summing to 36 s.", "r²SCAN+SOC single point with band energies (4 atoms, 5×5×5 k-mesh, bands at 12 k-points): 8 s on 4 vCPUs (Intel Xeon).", "r²SCAN+SOC single point with band energies (4 atoms, 5×5×5 k-mesh, with a search for the band edges over many further k-points): 7 s on 16 vCPUs (Intel Xeon).", "Together these used 8.1 vCPU-minutes."]}}